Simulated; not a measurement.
{"material": "rock-salt CaO with 1 Mg for Ca in 16 formula units, stress-free", "wanted": "its energy against competing phases", "series": ["rock-salt CaO with 1 M for Ca in 16 formula units, stress-free: M changes", "rock-salt CaO with n times 1 Mg for Ca, with its cations in a quasi-random order, stress-free: the share changes", "rock-salt MO with 1 Mg for M in 16 formula units, stress-free: M changes"], "method": "Plane-wave PAW DFT in VASP 6.6.1 (a patched build, r10), at 0 K and without spin, in a neutral periodic cell, Ca₁₅MgO₁₆. It has a cutoff of 600 eV, mostly the GW potentials, a correction for Pulay stress, and 16 k-points, moved a quarter of a step off Γ. The learned potential PET-MAD searched for distortions from 34 shaken starts, and PBEsol relaxed its lowest minimum. Each functional relaxed the atoms and the lattice itself, and went on downhill wherever a vibration at Γ was unstable, alone or with a strain, whose stiffness was taken from the learned potential. So only distortions with this cell's period were tried. Each other phase has its own search and relaxations, in a cell and on a k-mesh of its own. HSE06's energies are for the r²SCAN+rVV10 structures, as PBEsol's on a fine k-mesh plus the hybrid's change from it on a coarse one.", "definitions": "A formula unit is that of the undoped host, CaO, with its share of any added or missing atoms. Energies have no zero-point or thermal part, and no surfaces. A cell's framework is the bonds of the cations on Ca's sites, up to 1.3 times each one's mean length. The cell counts as its phase while it keeps most of the ideal framework's bonds, gains few others, and keeps roughly its shape, so it may be tilted, distorted, or rebuilt around a dopant. Coordinations are Hoppe's effective ones. Other compounds of these elements, which weren't tried, may lie lower.", "known_errors": ["Against measurements, where the first method is judged by marks that were set beforehand.", "Whether (Be,Mg)O films grow as rock salt or as wurtzite, in r²SCAN+rVV10, PBEsol, the LDA and HSE06: it's right in 2, 2, 2 and 2 of 2 (mark 100%). That passes.", "No energy of splitting has a check against measurements.", "In four cases, finer k-meshes moved these energies by up to 1.5 meV per formula unit (6% of that difference), and HSE06's by up to 4 meV (1% of that one).", "A doped cell is one arrangement, and not an average over them. So the arrangement, and the cell's shape, can decide the sign of a change, and of a trend with the share.", "The learned potential slightly favours polar forms. Of the first 135 cells that were searched again from another seed, two ended lower, by 1 and 4 meV per formula unit. "], "a_formula_unit_could_split_into": {"rock-salt CaO": 0.937, "rock-salt MgO": 0.063}, "its energy over the compounds into which it could split, in meV per formula unit": {"r²SCAN+rVV10": 48.9, "PBEsol": 41.0, "LDA": 42.7, "HSE06": 49.2, "methods_agree_on_the_sign": "yes"}, "each_phase_in_r²SCAN+rVV10": {"rock-salt": {"space_group": "Im-3m", "a_b_c_A": [4.747, 4.747, 4.747], "volume_per_formula_unit_A3": 26.74, "mean_bond_A_and_coordination": {"Ca": [2.379, 6.0], "Mg": [2.279, 6.0]}, "framework's_bonds": {"ideal": 96, "lost": 0, "new": 0}, "largest_shift_from_an_ideal_site_A": 0.09, "HSE06_gap_eV": 5.43}, "rock-salt CaO": {"space_group": "Fm-3m", "a_b_c_A": [4.777, 4.777, 4.777], "volume_per_formula_unit_A3": 27.25, "mean_bond_A_and_coordination": {"Ca": [2.388, 6.0]}, "framework's_bonds": {"ideal": 48, "lost": 0, "new": 0}, "largest_shift_from_an_ideal_site_A": 0.0, "HSE06_gap_eV": 5.34}, "rock-salt MgO": {"space_group": "Fm-3m", "a_b_c_A": [4.187, 4.187, 4.187], "volume_per_formula_unit_A3": 18.35, "mean_bond_A_and_coordination": {"Mg": [2.093, 6.0]}, "framework's_bonds": {"ideal": 48, "lost": 0, "new": 0}, "largest_shift_from_an_ideal_site_A": 0.0, "HSE06_gap_eV": 6.66}}, "run_times": ["a search with the learned potential PET-MAD, 3 runs (16 to 32 atoms): 26 to 65 s each on 16 vCPUs (AMD EPYC, Intel Xeon).", "PBEsol relaxation in VASP, 2 runs (32 atoms): 135 to 295 s each on 32 vCPUs (AMD EPYC, Intel Xeon).", "PBEsol forces on displaced atoms in VASP (32 atoms): 967 s on 32 vCPUs (AMD EPYC).", "r²SCAN+rVV10 relaxation in VASP (32 atoms): 1,216 s on 32 vCPUs (AMD EPYC).", "PBEsol permittivity and Born charges by perturbation theory in VASP, 2 runs (32 atoms): 1,142 to 1,309 s each on 32 vCPUs (AMD EPYC).", "r²SCAN+rVV10 forces on displaced atoms in VASP, 3 runs (32 atoms): 513 to 1,029 s each on 32 vCPUs (AMD EPYC).", "r²SCAN+rVV10 relaxation under constant forces in VASP (32 atoms): 1,076 s on 32 vCPUs (AMD EPYC).", "r²SCAN+rVV10 levels on a fine mesh in VASP (32 atoms): 378 s on 32 vCPUs (Intel Xeon).", "PBEsol relaxation under constant forces in VASP (32 atoms): 275 s on 32 vCPUs (Intel Xeon).", "PBEsol levels on a fine mesh in VASP, 2 runs (32 atoms): 171 to 304 s each on 32 vCPUs (AMD EPYC, Intel Xeon).", "LDA relaxation in VASP (32 atoms): 869 s on 32 vCPUs (AMD EPYC).", "LDA forces on displaced atoms in VASP (32 atoms): 375 s on 32 vCPUs (Intel Xeon).", "LDA permittivity and Born charges by perturbation theory in VASP (32 atoms): 1,278 s on 32 vCPUs (Intel Xeon).", "LDA relaxation under constant forces in VASP (32 atoms): 194 s on 32 vCPUs (AMD EPYC).", "LDA levels on a fine mesh in VASP (32 atoms): 217 s on 32 vCPUs (Intel Xeon).", "HSE06 single point in VASP, 3 runs (16 to 32 atoms): 140 to 2,011 s each on 32 vCPUs (AMD EPYC, Intel Xeon).", "dielectric-dependent hybrid single point in VASP (32 atoms): 1,531 s on 32 vCPUs (AMD EPYC).", "PBEsol relaxation in VASP, 4 runs (16 atoms): 27 to 160 s each on 16 vCPUs (AMD EPYC, Intel Xeon).", "PBEsol forces on displaced atoms in VASP, 2 runs (16 atoms): 86 to 248 s each on 16 vCPUs (AMD EPYC).", "r²SCAN+rVV10 relaxation in VASP, 2 runs (16 atoms): 439 to 951 s each on 16 vCPUs (AMD EPYC).", "PBEsol permittivity and Born charges by perturbation theory in VASP, 2 runs (16 atoms): 111 to 528 s each on 16 vCPUs (AMD EPYC, Intel Xeon).", "r²SCAN+rVV10 forces on displaced atoms in VASP, 2 runs (16 atoms): 383 to 694 s each on 16 vCPUs (AMD EPYC).", "LDA relaxation in VASP, 2 runs (16 atoms): 36 to 184 s each on 16 vCPUs (AMD EPYC, Intel Xeon).", "LDA forces on displaced atoms in VASP, 2 runs (16 atoms): 42 to 131 s each on 16 vCPUs (AMD EPYC).", "PBEsol levels on a fine mesh in VASP, 2 runs (16 atoms): 38 to 185 s each on 16 vCPUs (AMD EPYC, Intel Xeon)."]}